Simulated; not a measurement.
{"formula": "Sr2CrWO6", "space_group": "I4/mmm", "property": "infrared spectrum", "method": {"name": "r²SCAN+U (U = 1 eV on Cr and 3 eV on W), from the harmonic vibrations at Γ and the Born charges, with those charges from Berry phases, and with the electronic permittivity in HSE06", "program": "dft", "known_error": "In our tests of r²SCAN on 200 measured infrared and Raman lines of 41 crystals, half of the frequencies were within 1.6% and nine in ten within 7%, soft ones worst, but no intensity was compared with a measurement; none of those tests was on a magnet."}, "notes": ["In our tests HSE06's electronic permittivity was 5% below the measured one in MnO, and 7 to 25% below PBEsol+U's in four oxides.", "By symmetry, the optical modes are 2A1g + 2B1g + B2g + 3Eg, seen in Raman spectra alone; 4A2u + 5Eu, seen in infrared spectra alone; and A2g + B1u, seen in neither.", "Only a few kinds of bond are examined in naming a mode's motion, so it may also stretch others.", "The lines are at their harmonic, transverse frequencies, and a negative one is imaginary. Stability away from Γ wasn't calculated. Intensities are areas, averaged over directions and for a mole of the formula as it's written. A relative one has the largest as 100, and is null where symmetry forbids the line. Brackets give the direction of the field that is absorbed. Only the main shares of the kinetic energy are given.", "The values leave out spin–orbit coupling.", "The remaining notes are on the crystal's structure and ground state.", "The gap in r²SCAN+U may be too narrow, but a U on Mo or W can also open a gap in a crystal that is really a metal.", "The magnetic orders were compared without spin–orbit coupling, which is strong on W, and can change which is lowest.", "r²SCAN+U can choose the wrong magnetic order, or give one to a crystal that really has none."], "caution": "The crystal's structure or ground state is in some doubt; see the notes after the results.", "structure": {"cell": {"a": 5.614, "c": 7.72}, "sites": [["Sr", "4d", 0, 0.5, 0.25], ["Cr", "2a", 0, 0, 0], ["W", "2b", 0, 0, 0.5], ["O", "4e", 0, 0, 0.2539], ["O", "8h", 0.2483, 0.2483, 0]], "relaxed_in": "r²SCAN+U (U = 1 eV on Cr and 3 eV on W)", "starting_structure": "a calculated one from the Materials Project"}, "values": {"infrared_active_lines": 9, "strongest_line_cm-1": null, "as_calculated_for_the_unstable_structure": {"strongest_line_cm-1": 584, "its_intensity_km_per_mol": 3964, "total_intensity_km_per_mol": 12336, "highest_polar_longitudinal_frequency_cm-1": 836, "lines": [{"frequency_cm-1": -96, "symmetry": "A2g", "relative_intensity": null, "raman_active": false, "kinetic_energy": "O 100%"}, {"frequency_cm-1": -95, "symmetry": "Eg", "relative_intensity": null, "raman_active": true, "kinetic_energy": "O 100%"}, {"frequency_cm-1": 117, "symmetry": "A2u (∥ c)", "relative_intensity": 8, "raman_active": false, "kinetic_energy": "Sr 65%, W 17%"}, {"frequency_cm-1": 128, "symmetry": "B1g", "relative_intensity": null, "raman_active": true, "kinetic_energy": "Sr 99%"}, {"frequency_cm-1": 130, "symmetry": "Eg", "relative_intensity": null, "raman_active": true, "kinetic_energy": "Sr 99%"}, {"frequency_cm-1": 131, "symmetry": "Eu (⊥ c)", "relative_intensity": 15, "raman_active": false, "kinetic_energy": "Sr 65%, W 17%"}, {"frequency_cm-1": 262, "symmetry": "B1u", "relative_intensity": null, "raman_active": false, "kinetic_energy": "O 100%"}, {"frequency_cm-1": 276, "symmetry": "Eu (⊥ c)", "relative_intensity": 3, "raman_active": false, "kinetic_energy": "O 98%"}, {"frequency_cm-1": 286, "symmetry": "A2u (∥ c)", "relative_intensity": 32, "raman_active": false, "kinetic_energy": "O 61%, W 37%"}, {"frequency_cm-1": 293, "symmetry": "Eu (⊥ c)", "relative_intensity": 37, "raman_active": false, "kinetic_energy": "O 47%, W 42%"}, {"frequency_cm-1": 360, "symmetry": "Eu (⊥ c)", "relative_intensity": 46, "raman_active": false, "kinetic_energy": "Cr 74%, O 25%"}, {"frequency_cm-1": 368, "symmetry": "B1g", "relative_intensity": null, "raman_active": true, "kinetic_energy": "O 99%"}, {"frequency_cm-1": 376, "symmetry": "A2u (∥ c)", "relative_intensity": 11, "raman_active": false, "kinetic_energy": "Cr 84%"}, {"frequency_cm-1": 385, "symmetry": "Eg", "relative_intensity": null, "raman_active": true, "kinetic_energy": "O 100%"}, {"frequency_cm-1": 584, "symmetry": "Eu (⊥ c)", "relative_intensity": 100, "raman_active": false, "kinetic_energy": "O 97%", "motion": "stretches W–O and Cr–O"}, {"frequency_cm-1": 652, "symmetry": "A2u (∥ c)", "relative_intensity": 58, "raman_active": false, "kinetic_energy": "O 96%", "motion": "stretches W–O and Cr–O"}, {"frequency_cm-1": 673, "symmetry": "B2g", "relative_intensity": null, "raman_active": true, "kinetic_energy": "O 100%", "motion": "stretches W–O and Cr–O"}, {"frequency_cm-1": 675, "symmetry": "A1g", "relative_intensity": null, "raman_active": true, "kinetic_energy": "O 100%", "motion": "stretches W–O and Cr–O"}, {"frequency_cm-1": 871, "symmetry": "A1g", "relative_intensity": null, "raman_active": true, "kinetic_energy": "O 100%", "motion": "stretches W–O and Cr–O"}]}}, "ground_state": {"method": "r²SCAN+U", "program": "dft", "energy_above_hull_meV_per_atom": 18, "magnetic_order": "antiferromagnetic"}, "notes_on_the_results": {"notes": ["No line or strength counts as a value, since the structure is unstable.", "The Born charges, as means over directions and each element's atoms, are 2.59 for Sr, 4.10 for Cr, 6.81 for W and −2.68 for O. A line's dipole needn't follow from the mean Born charges, since their principal values run from −4.86 to −1.61 for O.", "An imaginary frequency means that in r²SCAN+U the crystal would distort along that vibration. Moving the atoms along the vibration at 96i cm⁻¹ would lower the space group to I4/m.", "The remaining notes are on the crystal's structure and ground state.", "The lowest calculated mixture of competing phases rests on the fitted energy of W, with which that metal's compounds are usually off by 0.1 eV for each of its atoms, and seldom by over 0.3. Alloys and other metal-rich compounds of W are left out in r²SCAN+U, and one of them might lower the mixture."]}, "run_times": {"this_property": ["r²SCAN+U finite-difference Γ-point phonons with their ground state (20 atoms, 96 k-points, spin-polarised): 3.1 min on 16 vCPUs (AMD EPYC).", "r²SCAN+U single point with Berry-phase polarisation, 13 runs (20 atoms, 245 k-points, spin-polarised): 12 to 72 s each on 16 vCPUs, summing to 7.1 min.", "HSE06 single point (20 atoms, 36 k-points, spin-polarised): 2.5 min on 16 vCPUs (AMD EPYC).", "HSE06 DFPT permittivity and Born charges with their ground state (20 atoms, 36 k-points, further k-points of its own for the field's response, spin-polarised): 3.3 min on 32 vCPUs (AMD EPYC).", "Together these used 5.1 vCPU-hours."]}}